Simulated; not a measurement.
{"subject": "Diffusion of one Sb adatom on bare monoclinic ZrO₂(-111)", "series": ["Adatoms on bare monoclinic ZrO₂(-111), in which the adatom changes", "Sb adatoms on bare faces of compounds and semiconductors, in which the substrate changes"], "substrate": "The cell has Zr₃₆O₇₂ and one adatom, in 11.97 × 12.18 Å at 114°, and is 24.3 Å high. The slab was cut from the bulk crystal, with 3 trilayers, of which the lowest is held. Its back is bare. Its lattice constants are r²SCAN+rVV10's. The clean slab was relaxed in each semilocal method, also from one random shake, which found nothing lower by over 0.02 eV.", "method": {"r²SCAN+rVV10": "Plane-wave PAW in the DFT code, with a cutoff of 570 eV (the middle of a smooth one), 2 × 2 k-points centred on Γ, Gaussian smearing of 0.01 eV extrapolated to zero, and a dipole correction. Spin is collinear, with a free moment. Each site and saddle is converged to 0.03 eV/Å on DFT's own forces, and each saddle's DFT curvature along its path is negative or nearly zero, unless a doubt says otherwise. Forces had an SCF tolerance of 1e-6 eV an atom, which is looser than the default. Each energy had the default, and the program's search for lower electronic states.", "rev-vdW-DF2": "Converged in the same way in the same cell, with a cutoff of 510 eV. Its points began at r²SCAN+rVV10's, and it had no search of its own for other sites or paths.", "PBEsol": "Converged in the same way in the same cell, with a cutoff of 510 eV. Its points began at r²SCAN+rVV10's, and it had no search of its own for other sites or paths.", "HSE06+D3(BJ)": "Single points on r²SCAN+rVV10's structures, at 510 eV, with the search for lower electronic states. D3 has its published weights, under which its coefficients can jump along a path, so the barriers are HSE06's without it. Only each route's highest saddle was repeated.", "search": "The learned potential PET-MAD-S v1.6.0, corrected to this case's 185 r²SCAN+rVV10 points, proposed the structures. From 30 unlike places it found 10 sites and traced 25 paths between sites. Exchange with the surface's atoms isn't covered. Every energy here is DFT's, but which sites a saddle joins, and the stability of each point in other directions, rest on that corrected potential. One more round let routes stop at minima beneath the surface that lie above the lowest site, and gave no clearly lower route on the corrected potential.", "left_out": "The energies have no zero-point or thermal part, and no spin–orbit coupling. The cell is neutral, and the surface has no defects but those named."}, "known_errors": ["Against 87 measured barriers on flat faces, mostly of metals, r²SCAN+rVV10's median error is 26% (0.08 eV), more often too high than too low, which misses our mark of 20%. Between cases that share an adatom or a substrate and differ by over 0.1 eV, it has the right order in 169 of 186 pairs, with a mean error of 47% of the mean difference. The measurements have errors too, and those of different laboratories sometimes differ severalfold. Only 9 of them aren't on metals (Ge(001), Si(001), TiO2(110), graphene), and there the median error is 31% (0.09 eV), or 26% in PBEsol.", "Against 26 measured adsorption energies of metal atoms, nearly all on metals, r²SCAN+rVV10's median error is 26% (0.53 eV; always guessing the measured median gives 15%), and it binds too strongly in 21. That misses our mark of 10%.", "A harder search from other starts, begun on another potential, was made for 19 random cases of this sort (4 slower ones, on the less symmetric faces above all, had not ended, and may do worse). It changed 1 of 18 barriers by over 0.03 eV (+0.12 eV), and 3 more had a value in only one of the searches. Rearranged structures are only met by chance, and it met one over 0.1 eV below the usual search's lowest in 4 of those cases. In one its lowest site was 0.1 eV (3%) lower.", "Thicker or wider slabs of this sort weren't tried with an adatom."], "meanings": "An adsorption energy is from the clean slab and the free atom, and is negative where the atom binds. A barrier for hopping is the highest saddle on the lowest route that was found from the adatom's lowest site to a copy of it, less that site's energy. A structure counts as rearranged, and not as a site, if an atom of the slab has left its place, or if the adatom lies over 2 Å below where it would touch the slab from above (by covalent radii).", "doubts": ["Some of these results are doubtful; see the notes after them."], "energies_eV": {"barrier for hopping, in the easiest direction": {"r²SCAN+rVV10": 0.733, "rev-vdW-DF2": 0.64, "PBEsol": 0.662, "HSE06": 0.628}, "barrier for hopping, in any other direction": {"r²SCAN+rVV10": 0.794, "rev-vdW-DF2": 0.662, "PBEsol": 0.665, "HSE06": 0.833}, "adsorption energy": {"r²SCAN+rVV10": -1.211, "rev-vdW-DF2": -1.289, "PBEsol": -1.37, "HSE06+D3(BJ)": -1.327}}, "agreement_between_methods": ["The barrier for hopping spans 0.105 eV among these 4 methods, or 16% of their mean size.", "The adsorption energy spans 0.159 eV among these 4 methods, or 12% of their mean size.", "They agree on the sign of each energy that more than one of them gives."], "rates_per_second": {"about": "At 25, 100, 250 and 400 °C, for crossing one copy of that saddle from the site that its barrier counts from, by transition-state theory with no tunnelling or recrossing. Every method takes r²SCAN+rVV10's prefactors, which treat the adatom alone, on a held slab, as a quantum harmonic oscillator. The prefactors haven't been checked against measurements, and an error of 0.1 eV in a barrier changes a rate 49-fold at 25 °C and 5.6-fold at 400 °C.", "hopping, in the easiest direction": {"prefactor": "3.0e12, 3.0e12, 3.0e12, 3.0e12 (from vibrations of 2.3, 2.6 and 5.0 THz at the site, and 2.5 and 3.9 THz across the saddle)", "r²SCAN+rVV10": "1.2e0, 3.8e2, 2.6e5, 9.7e6", "rev-vdW-DF2": "4.6e1, 6.8e3, 2.0e6, 4.8e7", "PBEsol": "1.9e1, 3.4e3, 1.3e6, 3.3e7", "HSE06": "7.3e1, 9.9e3, 2.7e6, 5.9e7", "fastest_over_slowest": "60, 26, 10, 6.1"}, "hopping, in any other direction": {"prefactor": "2.6e12, 2.6e12, 2.6e12, 2.6e12 (from vibrations of 2.3, 2.6 and 5.0 THz at the site, and 3.0 and 3.8 THz across the saddle)", "r²SCAN+rVV10": "1.0e-1, 5.0e1, 5.9e4, 3.0e6", "rev-vdW-DF2": "1.7e1, 3.0e3, 1.1e6, 2.9e7", "PBEsol": "1.5e1, 2.7e3, 1.0e6, 2.7e7", "HSE06": "2.2e-2, 1.5e1, 2.5e4, 1.5e6", "fastest_over_slowest": "7.8e2, 2.0e2, 44, 19"}}, "routes_in_r²SCAN+rVV10": {"barrier for hopping, in the easiest direction": "On the corrected potential the route has 4 moves, of 2.6, 2.2, 2.7 and 2.6 Å, and advances by (6.3, 3.7) Å.", "barrier for hopping, in any other direction": "On the corrected potential the route has 5 moves, of 2.2, 0.5, 1.3, 2.2 and 2.6 Å, and advances by (-0.7, -7.4) Å."}, "sites_and_saddles_in_r²SCAN+rVV10": {"lowest site": {"nearest_neighbours_A": "1 O at 2.09, 1 O at 2.71, 1 Zr at 3.14, 1 Zr at 3.17, 1 O at 3.37, 1 O at 3.41, 1 Zr at 3.42", "height_over_the_clean_slab's_outermost_atom_A": 1.04, "most_displaced_atom_of_the_slab": "O, by 0.52 Å", "adatom's_Bader_charge_e": 0.15, "adatom's_Hirshfeld_moment_muB": 0.65, "cell's_moment_muB": 1.0, "highest_filled_and_lowest_empty_level_at_the_sampled_k_points_from_the_vacuum_eV": {"r²SCAN+rVV10": [-4.92, -3.64], "HSE06+D3(BJ)": [-5.17, -3.4]}, "atoms_around_the_adatom_A": "Sb 0.00 0.00 0.00; O 0.00 1.83 -1.01; O -0.16 -0.31 -2.69; Zr 1.26 1.24 -2.60; Zr -2.12 -0.92 -2.18; O -2.71 1.20 -1.60; O -0.83 -2.67 -1.95; Zr 1.08 -2.14 -2.43; O 3.07 1.24 -1.53; Zr -1.51 3.01 -2.00; O 2.34 -0.59 -3.19"}, "saddle of the hop in the easiest direction": {"energy_over_the_lowest_site_eV": 0.733, "nearest_neighbours_A": "1 O at 2.44, 1 O at 2.60, 1 Zr at 2.89, 1 O at 3.09, 1 Zr at 3.26", "height_over_the_clean_slab's_outermost_atom_A": 1.07, "most_displaced_atom_of_the_slab": "O, by 0.37 Å", "adatom's_Bader_charge_e": 0.15, "adatom's_Hirshfeld_moment_muB": 0.65, "cell's_moment_muB": 1.0, "highest_filled_and_lowest_empty_level_at_the_sampled_k_points_from_the_vacuum_eV": {"r²SCAN+rVV10": [-4.95, -3.63], "HSE06+D3(BJ)": [-5.21, -3.38]}, "adatom's_rough_share_of_the_motion_along_the_path": 0.84, "atoms_around_the_adatom_A": "Sb 0.00 0.00 0.00; O 1.59 1.05 -1.52; O -1.87 -1.49 -1.03; Zr -0.38 1.46 -2.47; O 0.13 -0.58 -3.03; Zr 2.17 -1.09 -2.19; O 0.96 -2.69 -1.58; O -2.37 0.87 -2.34; Zr -0.90 -2.53 -2.55; Zr -3.55 -0.78 -1.98; O -1.50 3.23 -2.17"}, "saddle of the hop in another direction": {"energy_over_the_lowest_site_eV": 0.794, "nearest_neighbours_A": "1 O at 2.36, 1 O at 2.63, 1 O at 2.82, 1 Zr at 2.96, 1 Zr at 3.07, 1 Zr at 3.28", "height_over_the_clean_slab's_outermost_atom_A": 0.93, "most_displaced_atom_of_the_slab": "O, by 0.74 Å", "adatom's_Bader_charge_e": 0.15, "adatom's_Hirshfeld_moment_muB": 0.59, "cell's_moment_muB": 1.0, "highest_filled_and_lowest_empty_level_at_the_sampled_k_points_from_the_vacuum_eV": {"r²SCAN+rVV10": [-4.71, -3.57], "HSE06+D3(BJ)": [-4.98, -3.31]}, "adatom's_rough_share_of_the_motion_along_the_path": 0.82, "atoms_around_the_adatom_A": "Sb 0.00 0.00 0.00; O -0.58 -1.81 -1.39; O 0.04 2.46 -0.92; O -0.13 0.30 -2.80; Zr -2.05 -0.26 -2.11; Zr 1.20 -1.55 -2.36; Zr 1.24 1.83 -2.43; O -2.67 1.77 -1.51; O 3.11 1.80 -1.39; O 2.41 -0.01 -3.08; O -3.16 -1.95 -1.48; O 3.12 -2.03 -1.53"}, "other site 1": {"energy_over_the_lowest_site_eV": 0.027, "nearest_neighbours_A": "1 O at 2.08, 1 Zr at 3.13, 1 O at 3.14, 1 O at 3.48, 1 O at 3.54, 1 Zr at 3.55, 1 O at 3.58, 1 Zr at 3.71", "height_over_the_clean_slab's_outermost_atom_A": 1.33, "most_displaced_atom_of_the_slab": "O, by 0.41 Å", "adatom's_Bader_charge_e": 0.14, "adatom's_Hirshfeld_moment_muB": 0.8, "cell's_moment_muB": 1.0, "highest_filled_and_lowest_empty_level_at_the_sampled_k_points_from_the_vacuum_eV": {"r²SCAN+rVV10": [-4.69, -3.55]}, "atoms_around_the_adatom_A": "Sb 0.00 0.00 0.00; O -0.94 -1.35 -1.28; Zr 0.66 1.55 -2.64; O -1.39 0.99 -2.64; O 1.08 -0.43 -3.28; O 2.69 1.18 -1.97; Zr -2.64 -0.60 -2.30; O 1.92 -2.44 -1.78; Zr 0.12 -2.38 -2.84; Zr 3.14 -0.86 -2.48; O -0.49 3.35 -2.35"}, "other site 2": {"energy_over_the_lowest_site_eV": 0.037, "nearest_neighbours_A": "1 O at 2.04, 1 Zr at 2.93", "height_over_the_clean_slab's_outermost_atom_A": 1.87, "most_displaced_atom_of_the_slab": "O, by 0.16 Å", "adatom's_Bader_charge_e": 0.18, "adatom's_Hirshfeld_moment_muB": 0.86, "cell's_moment_muB": 1.0, "highest_filled_and_lowest_empty_level_at_the_sampled_k_points_from_the_vacuum_eV": {"r²SCAN+rVV10": [-4.75, -3.24]}, "atoms_around_the_adatom_A": "Sb 0.00 0.00 0.00; O 0.85 -0.31 -1.82; Zr -0.90 0.63 -2.72; O -2.05 -1.37 -2.45; O 0.45 2.23 -2.85; O -2.00 2.52 -2.35; Zr 1.83 -1.20 -3.38; O 0.60 -2.82 -2.94"}}, "clean_surface": {"band_edges_on_a_Γ_centred_2x2_mesh_from_the_vacuum_eV": {"r²SCAN+rVV10": [-6.85, -2.73], "HSE06+D3(BJ)": [-7.54, -2.34]}, "the_same_at_the_k_points_of_the_adatom's_runs,_which_can_miss_the_edges": {"r²SCAN+rVV10": [-6.85, -2.73], "HSE06+D3(BJ)": [-7.54, -2.34]}}, "free_atom": {"moment_muB": {"r²SCAN+rVV10": 3.0, "rev-vdW-DF2": 3.0, "PBEsol": 3.0, "HSE06+D3(BJ)": 3.0}}, "notes_on_the_results": {"doubts": ["r²SCAN+rVV10 converged on a lower saddle than the one given, which the search's last paths don't include, so it may have missed a lower route."]}, "run_times": ["r²SCAN+rVV10 relaxation of a clean slab (108 atoms): 218 s on 16 vCPUs (AMD EPYC).", "search for sites and paths on the learned potential PET-MAD-S v1.6.0 (109 atoms): 5,504 s on 16 vCPUs (AMD EPYC).", "r²SCAN+rVV10 single points that steer the search in the DFT code, 32 runs (109 atoms): 204 to 1,035 s each on 16 vCPUs (AMD EPYC, AMD EPYC 9755, Intel Xeon, Intel Xeon 6975P-C).", "search for sites and paths on the learned potential PET-MAD-S v1.6.0, corrected to the DFT points so far, 11 runs (109 atoms): 4,416 to 9,548 s each on 16 vCPUs (AMD EPYC, Intel Xeon).", "r²SCAN+rVV10 points that settle a minimum, and its search for lower states, in the DFT code (109 atoms): 1,153 s on 16 vCPUs (Intel Xeon).", "r²SCAN+rVV10 points that settle a saddle, and its search for lower states, in the DFT code, 6 runs (109 atoms): 369 to 3,691 s each on 16 vCPUs (AMD EPYC, Intel Xeon).", "r²SCAN+rVV10 single points that steer the search in the DFT code, 3 runs (109 atoms): 16 to 21 s each on one H100.", "r²SCAN+rVV10 points that settle a saddle, and its search for lower states, in the DFT code, 10 runs (109 atoms): 60 to 191 s each on one H100.", "r²SCAN+rVV10 points that settle a minimum, and its search for lower states, in the DFT code, 2 runs (109 atoms): 53 to 59 s each on one H100.", "r²SCAN+rVV10 single point of a clean slab, with the search for lower states, in the DFT code (108 atoms): 150 s on 16 vCPUs (AMD EPYC).", "r²SCAN+rVV10 states of a free atom in the DFT code (1 atoms): 58 s on 8 vCPUs (AMD EPYC).", "r²SCAN+rVV10 single point of a clean slab, for its band edges, in the DFT code (108 atoms): 8 s on one H200.", "r²SCAN+rVV10 single points for the adatom's vibrations in the DFT code, 3 runs (109 atoms): 38 to 40 s each on one H100.", "rev-vdW-DF2 relaxation of a clean slab, 2 runs (108 atoms): 67 to 206 s each on 16 vCPUs (AMD EPYC).", "rev-vdW-DF2 single point of a clean slab, with the search for lower states, in the DFT code (108 atoms): 173 s on 16 vCPUs (AMD EPYC).", "rev-vdW-DF2 states of a free atom in the DFT code (1 atoms): 109 s on 8 vCPUs (Intel Xeon).", "rev-vdW-DF2 points that settle a minimum, and its search for lower states, in the DFT code, 3 runs (109 atoms): 36 to 49 s each on one H100.", "rev-vdW-DF2 points that settle a saddle, and its search for lower states, in the DFT code, 2 runs (109 atoms): 61 to 88 s each on one H100.", "PBEsol relaxation of a clean slab, 2 runs (108 atoms): 64 to 181 s each on 16 vCPUs (AMD EPYC).", "PBEsol single point of a clean slab, with the search for lower states, in the DFT code (108 atoms): 227 s on 16 vCPUs (Intel Xeon).", "PBEsol states of a free atom in the DFT code (1 atoms): 46 s on 8 vCPUs (Intel Xeon).", "PBEsol points that settle a minimum, and its search for lower states, in the DFT code, 3 runs (109 atoms): 36 to 73 s each on one H100.", "PBEsol points that settle a saddle, and its search for lower states, in the DFT code, 2 runs (109 atoms): 66 to 78 s each on one H100.", "HSE06+D3(BJ) single point of a clean slab, with the search for lower states, in the DFT code (108 atoms): 49 s on one H200.", "HSE06+D3(BJ) states of a free atom in the DFT code (1 atoms): 38 s on 8 vCPUs (Intel Xeon).", "HSE06+D3(BJ) single point of a clean slab, for its band edges, in the DFT code (108 atoms): 12 s on one H200.", "HSE06+D3(BJ) single points, with the search for lower states, in the DFT code (109 atoms): 148 s on one H100."]}